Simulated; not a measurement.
{"material": "amorphous SiO₂/largely crystalline HfO₂ with an oxide layer of 75% Ba and 25% Y", "family": "dipole layers between amorphous silica and largely crystalline hafnia", "design": {"dopant": "Ba", "codopant": "Y", "share": 25}, "added_cations_1e14_per_cm2": {"Ba": 5.44, "Y": 1.81}, "method": "Learned potentials made this structure. NEP89 quenched the two films, and PET-MAD relaxed them, and then, with every mass set to 25 u, melted the middle of the stack at 5000 K, held it at 3200 K for 4.5 ps, cooled it to 1400 K in 9 ps and then to 100 K, and relaxed it. r²SCAN at 500 eV (PAW, Γ point, dipole correction) then relaxed it for up to 12 steps, towards 0.12 eV/Å. Atoms tagged 0 stayed where the potentials put them, and those tagged 2 moved as one body. The undoped stacks' and crystalline oxides' values were calculated beforehand in the DFT code, with the same PAW files. A threshold shift is the vacuum step of a blank, which is the same stack with a layer of HfO₂, less this stack's.", "check_against_measurements": "This method missed its check: for six elements, differences between mean shifts were 0.32 V off, where 0.25 was allowed and predicting no change gives 0.44. That supports a large change's direction, and not its size. The other quantities are unchecked. No measured shift was compared for Ba. Measured with Y alone, in other stacks: −0.14 V for 0.1 nm of its oxide, and −0.22 V for 0.7 nm (Zheng et al., IEEE Transactions on Electron Devices, 2022).", "limits": "There is no silicon channel, gate metal or fixed charge, and the layer was put at the interface by hand. The potentials have no explicit long-range electrostatics. PET-MAD's energies favour large dipoles more than r²SCAN's do, so it probably exaggerates differences between layers. The slab's free faces can set its gap. The melt's height is fixed by an assumed volume for each oxide, which the added thickness mostly repeats.", "note": "This is one small glass. Its step scatters from glass to glass by 0.6 to 1.2 V, depending on the layer, so only the mean of many is a prediction. A state's shares are as the DFT code divides it among the atoms, and another division would give other shares.", "zero_of_the_shifts": "The blank only adds HfO₂ to HfO₂, which should shift nothing, yet its vacuum step lies 0.26 ± 0.05 V from that of the stack with no layer, for an unknown cause. So the zero of these shifts is unsure by about that much, and those from the blank were mostly more negative than the measured ones.", "threshold_shift_of_all_cells_V": {"mean": -1.22, "standard_error": 0.086, "cells": 128, "mean_from_the_stack_with_no_layer": -0.955}, "r2SCAN": {"vacuum_step_hafnia_less_silica_eV": -0.489, "slab_gap_eV": 4.05, "highest_filled_state_shares": {"Si": 0.0, "O": 0.95, "Hf": 0.05, "Ba": 0.0, "Y": 0.0}, "lowest_empty_state_shares": {"Si": 0.03, "O": 0.56, "Hf": 0.03, "Ba": 0.14, "Y": 0.24}, "threshold_shift_V": -1.363, "largest_force_left_eV_per_angstrom": 0.04, "dopants": {"Ba": {"effective_coordination_number": 5.55, "oxygen_bond_angstrom": 2.72, "share_of_its_oxygens_on_Si": 0.52, "share_of_its_oxygens_on_Hf": 0.48}, "Y": {"effective_coordination_number": 4.56, "oxygen_bond_angstrom": 2.192, "share_of_its_oxygens_on_Si": 0.5, "share_of_its_oxygens_on_Hf": 0.5}}, "Si_O_Si_bridges": 44, "oxygens_on_one_Si": 8, "O_O_bonds": 0}, "structure_from_the_learned_potentials": {"cell_angstrom": [10.5, 10.5, 30.0], "elements": "Si Si Si O O O O O Si O O O O O O O O O Si O Si O O O Si O O O O O Si O Si O O Si Si O Si Si Si O O O Si O O O Si O O Si O Si Si O O O O O O O O Si O O O Si Si O Si Si Hf O O Hf Hf O Hf O O O O O O Hf O Hf O Hf Hf O O Hf Hf O O O O Hf O O Hf O O O O Hf Hf Hf O Hf O O O O O Hf O O O O O Hf O Hf Hf O Hf O O O Hf O Hf O O O O O Hf O O O Ba O O O O Ba Ba O Ba Ba O O O Y Y Ba O", "tags": "10100011001001011011010010101011010110001111011001101101000110010101100012212221222112122222121212221112112111221111212111212122111122222121112111111111111111111", "positions_angstrom": [[4.7, 8.45, 11.476], [5.356, 6.507, 6.087], [5.473, 1.731, 9.41], [4.18, 5.397, 5.926], [1.628, 4.806, 5.855], [1.114, 8.47, 8.021], [4.732, 2.692, 10.456], [6.938, 5.924, 11.831], [8.049, 5.33, 6.299], [6.78, 2.412, 8.752], [1.573, 0.048, 12.733], [6.089, 2.103, 6.235], [2.906, 4.525, 8.15], [3.321, 9.247, 11.205], [0.042, 10.028, 6.223], [8.515, 2.932, 11.366], [4.534, 7.006, 12.192], [6.75, 5.894, 5.494], [3.195, 5.536, 9.445], [0.428, 9.355, 14.766], [1.043, 8.726, 6.429], [5.414, 8.154, 10.03], [2.514, 9.02, 5.87], [9.442, 9.755, 8.555], [0.578, 1.588, 9.742], [4.476, 9.098, 7.773], [5.688, 9.452, 12.353], [7.927, 3.803, 6.807], [3.133, 9.443, 14.724], [8.487, 1.21, 7.004], [9.619, 3.967, 10.737], [1.951, 0.891, 10.269], [0.017, 8.71, 9.179], [10.206, 4.982, 11.834], [3.513, 2.834, 6.213], [1.928, 10.042, 11.233], [9.059, 1.467, 11.932], [0.571, 7.324, 5.769], [4.574, 1.642, 6.586], [4.758, 7.742, 8.607], [4.694, 2.759, 12.081], [9.925, 0.9, 10.679], [6.002, 0.456, 10.268], [7.945, 0.285, 12.136], [0.358, 5.767, 6.208], [0.429, 3.146, 10.172], [0.749, 9.118, 10.559], [5.62, 6.753, 7.67], [9.351, 6.058, 8.733], [2.053, 5.457, 10.606], [8.879, 4.814, 9.614], [4.083, 9.208, 6.192], [4.661, 5.349, 10.177], [1.276, 5.607, 12.084], [9.804, 0.37, 7.426], [9.665, 7.38, 9.609], [4.896, 7.964, 5.468], [0.142, 5.61, 7.828], [4.504, 1.344, 8.191], [9.788, 1.844, 13.297], [1.823, 4.621, 13.243], [0.369, 1.413, 8.131], [4.37, 0.25, 5.769], [5.386, 5.669, 11.639], [9.456, 5.36, 5.472], [5.903, 1.725, 12.612], [3.315, 7.041, 8.774], [1.762, 10.188, 14.419], [6.348, 0.354, 11.842], [8.207, 6.273, 7.619], [3.06, 4.377, 6.527], [7.349, 2.369, 7.216], [7.974, 7.261, 15.907], [9.892, 5.179, 24.476], [6.395, 7.986, 24.531], [7.944, 10.412, 20.4], [1.146, 9.137, 24.1], [9.894, 10.429, 24.477], [8.143, 3.887, 24.105], [6.524, 5.873, 15.486], [1.144, 7.668, 22.71], [1.142, 5.143, 22.518], [2.893, 5.18, 24.471], [6.344, 7.82, 17.363], [8.496, 8.612, 19.712], [2.894, 1.304, 23.001], [9.095, 6.334, 14.572], [8.146, 9.136, 24.104], [6.391, 2.737, 24.532], [6.393, 1.3, 23.007], [1.143, 3.888, 24.099], [8.141, 2.416, 22.718], [4.745, 6.551, 19.132], [2.895, 6.554, 23.001], [8.099, 4.779, 20.376], [4.652, 10.393, 22.519], [5.021, 1.181, 18.576], [2.895, 7.99, 24.527], [4.649, 5.144, 22.52], [4.644, 3.887, 24.102], [2.809, 6.38, 20.859], [3.257, 9.385, 19.591], [1.328, 10.381, 20.278], [8.145, 7.666, 22.715], [6.896, 1.847, 16.331], [5.108, 3.96, 17.701], [8.143, 5.14, 22.521], [2.733, 7.461, 19.078], [6.525, 2.539, 18.085], [1.138, 4.79, 20.324], [4.646, 7.668, 22.713], [9.892, 1.301, 23.004], [9.588, 7.732, 17.082], [1.125, 6.151, 18.794], [9.834, 3.619, 20.808], [8.301, 3.498, 18.673], [8.143, 10.391, 22.522], [4.662, 4.945, 20.429], [6.393, 5.178, 24.478], [9.89, 0.807, 20.844], [6.512, 6.299, 20.937], [8.23, 0.947, 18.732], [1.142, 10.393, 22.517], [9.839, 2.303, 19.28], [9.897, 7.989, 24.528], [4.668, 0.233, 20.292], [4.648, 9.137, 24.102], [1.142, 2.416, 22.71], [9.899, 7.289, 18.998], [6.278, 3.819, 20.241], [6.424, 1.164, 20.94], [9.886, 6.19, 20.812], [6.395, 6.551, 23.005], [4.644, 2.418, 22.712], [9.893, 6.552, 23.003], [6.394, 10.427, 24.48], [2.895, 10.43, 24.47], [3.013, 3.919, 20.103], [2.892, 2.74, 24.525], [7.679, 8.955, 15.017], [6.658, 7.571, 19.326], [2.88, 1.103, 20.866], [9.894, 2.739, 24.529], [0.883, 8.569, 19.585], [5.392, 10.034, 15.693], [0.749, 3.57, 18.7], [8.1, 6.15, 18.849], [1.668, 1.208, 15.105], [3.104, 7.105, 17.15], [9.267, 0.237, 16.089], [2.797, 2.469, 17.813], [0.809, 0.888, 18.674], [1.215, 6.973, 15.227], [9.023, 7.822, 12.513], [3.38, 2.167, 12.676], [1.045, 7.086, 12.589], [6.106, 9.286, 20.162], [4.996, 6.003, 16.939], [1.455, 2.485, 13.367], [7.603, 4.276, 13.897], [5.064, 4.285, 12.542]]}, "structure_after_r2SCAN": {"cell_angstrom": [10.5, 10.5, 30.0], "elements": "Si Si Si O O O O O Si O O O O O O O O O Si O Si O O O Si O O O O O Si O Si O O Si Si O Si Si Si O O O Si O O O Si O O Si O Si Si O O O O O O O O Si O O O Si Si O Si Si Hf O O Hf Hf O Hf O O O O O O Hf O Hf O Hf Hf O O Hf Hf O O O O Hf O O Hf O O O O Hf Hf Hf O Hf O O O O O Hf O O O O O Hf O Hf Hf O Hf O O O Hf O Hf O O O O O Hf O O O Ba O O O O Ba Ba O Ba Ba O O O Y Y Ba O", "tags": "10100011001001011011010010101011010110001111011001101101000110010101100012212221222112122222121212221112112111221111212111212122111122222121112111111111111111111", "positions_angstrom": [[4.708, 8.423, 11.467], [5.356, 6.507, 6.087], [5.47, 1.73, 9.406], [4.18, 5.397, 5.926], [1.628, 4.806, 5.855], [1.114, 8.47, 8.021], [4.701, 2.68, 10.437], [6.949, 5.876, 11.747], [8.049, 5.33, 6.299], [6.78, 2.412, 8.752], [1.579, 0.063, 12.671], [6.089, 2.103, 6.235], [2.906, 4.525, 8.15], [3.328, 9.208, 11.193], [0.042, 10.028, 6.223], [8.519, 2.854, 11.244], [4.564, 6.984, 12.192], [6.75, 5.894, 5.494], [3.188, 5.532, 9.442], [0.264, 9.298, 14.54], [1.043, 8.726, 6.429], [5.428, 8.138, 10.024], [2.514, 9.02, 5.87], [9.442, 9.755, 8.555], [0.628, 1.56, 9.728], [4.476, 9.098, 7.773], [5.679, 9.439, 12.337], [7.927, 3.803, 6.807], [2.946, 9.328, 14.719], [8.487, 1.21, 7.004], [9.643, 3.912, 10.695], [2.003, 0.847, 10.209], [0.017, 8.71, 9.179], [10.226, 4.849, 11.85], [3.513, 2.834, 6.213], [1.945, 10.018, 11.197], [9.066, 1.418, 11.87], [0.571, 7.324, 5.769], [4.574, 1.642, 6.586], [4.758, 7.742, 8.607], [4.66, 2.748, 12.06], [9.989, 0.852, 10.668], [5.985, 0.442, 10.25], [7.932, 0.262, 12.078], [0.358, 5.767, 6.208], [0.466, 3.115, 10.137], [0.767, 9.096, 10.543], [5.62, 6.753, 7.67], [9.351, 6.058, 8.733], [2.046, 5.424, 10.596], [8.906, 4.806, 9.608], [4.083, 9.208, 6.192], [4.652, 5.343, 10.158], [1.259, 5.57, 12.069], [9.804, 0.37, 7.426], [9.656, 7.384, 9.596], [4.896, 7.964, 5.468], [0.142, 5.61, 7.828], [4.504, 1.344, 8.191], [9.748, 1.831, 13.244], [1.829, 4.636, 13.268], [0.369, 1.413, 8.131], [4.37, 0.25, 5.769], [5.392, 5.641, 11.611], [9.456, 5.36, 5.472], [5.873, 1.713, 12.572], [3.315, 7.041, 8.774], [1.628, 10.123, 14.329], [6.328, 0.34, 11.825], [8.207, 6.273, 7.619], [3.06, 4.377, 6.527], [7.349, 2.369, 7.216], [7.84, 6.951, 15.749], [9.734, 4.628, 24.186], [6.238, 7.435, 24.242], [7.785, 9.916, 20.129], [0.988, 8.586, 23.811], [9.736, 9.878, 24.187], [7.985, 3.335, 23.815], [6.448, 5.514, 15.302], [0.986, 7.116, 22.42], [0.984, 4.592, 22.228], [2.735, 4.628, 24.182], [6.19, 7.426, 17.148], [8.339, 8.106, 19.507], [2.736, 0.752, 22.712], [9.023, 6.104, 14.419], [7.988, 8.585, 23.815], [6.233, 2.185, 24.242], [6.235, 0.749, 22.717], [0.985, 3.336, 23.81], [7.984, 1.864, 22.429], [4.598, 6.07, 18.866], [2.737, 6.002, 22.712], [7.963, 4.291, 20.08], [4.494, 9.841, 22.229], [4.866, 0.673, 18.272], [2.737, 7.438, 24.237], [4.491, 4.592, 22.23], [4.486, 3.336, 23.812], [2.665, 5.853, 20.571], [3.099, 8.914, 19.288], [1.166, 9.897, 20.0], [7.987, 7.115, 22.426], [6.722, 1.447, 16.119], [4.93, 3.531, 17.497], [7.985, 4.589, 22.232], [2.596, 6.99, 18.83], [6.348, 2.1, 17.89], [0.993, 4.298, 20.024], [4.488, 7.116, 22.424], [9.734, 0.75, 22.715], [9.462, 7.46, 16.892], [0.984, 5.686, 18.492], [9.689, 3.114, 20.537], [8.168, 3.033, 18.38], [7.985, 9.84, 22.232], [4.508, 4.43, 20.122], [6.235, 4.626, 24.189], [9.733, 0.306, 20.561], [6.365, 5.764, 20.647], [8.048, 0.481, 18.474], [0.984, 9.841, 22.228], [9.686, 1.823, 19.014], [9.739, 7.437, 24.238], [4.508, -0.263, 20.011], [4.49, 8.586, 23.813], [0.984, 1.865, 22.421], [9.761, 6.83, 18.757], [6.141, 3.307, 19.941], [6.259, 0.665, 20.649], [9.729, 5.674, 20.523], [6.237, 5.999, 22.716], [4.486, 1.866, 22.423], [9.735, 6.001, 22.714], [6.236, 9.876, 24.191], [2.737, 9.878, 24.181], [2.853, 3.41, 19.818], [2.734, 2.188, 24.236], [7.535, 8.626, 14.835], [6.514, 7.082, 19.089], [2.721, 0.602, 20.576], [9.736, 2.187, 24.24], [0.752, 8.063, 19.383], [5.226, 9.642, 15.765], [0.58, 3.094, 18.404], [7.967, 5.683, 18.537], [1.554, 1.133, 15.035], [3.01, 6.749, 16.899], [9.043, -0.026, 15.925], [2.626, 1.963, 17.524], [0.629, 0.387, 18.388], [1.085, 6.914, 15.127], [8.898, 7.741, 12.473], [3.334, 2.196, 12.666], [0.962, 7.054, 12.499], [5.946, 8.8, 19.88], [4.849, 5.564, 16.671], [1.402, 2.491, 13.36], [7.642, 4.051, 13.741], [5.054, 4.267, 12.507]]}, "run_times": ["melt and quench of 2 cells with the learned potential PET-MAD, 64 runs (161 atoms): 1,936 to 6,638 s each on 4 vCPUs (AMD EPYC, Intel Xeon).", "r²SCAN relaxation, 128 runs (161 atoms): 107 to 960 s each on 16 vCPUs (AMD EPYC, Intel Xeon).", "HSE06 single point, 4 runs (161 atoms): 423 to 945 s each on 16 vCPUs (AMD EPYC, Intel Xeon)."]}